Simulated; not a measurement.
{"formula": "BaCrO4", "space_group": "P2_1/c", "property": "band gap under pressure", "method": {"name": "r²SCAN, from cells of slightly less and more volume with the shape and atoms relaxed, at 0 K", "program": "dft", "known_error": "In our tests of r²SCAN on nine mostly stiff crystals without moments, the gap's dE/d ln V was on average 1.0 eV from the measured one and its dE/dP 7 meV per GPa, though a soft crystal's error per GPa can be many times that."}, "notes": ["The remaining notes are on the crystal's structure and ground state.", "In a chromate or an alkali metal's vanadate, the gap in r²SCAN can be too wide, as four were by 15 to 23% in our tests."], "caution": "Some of these results are doubtful; see the notes after them.", "values": {"gap_slope_with_pressure_meV_per_GPa": -4.0, "gap_slope_with_log_volume_eV": 0.21, "least_direct_gap_slope_with_log_volume_eV": 0.0, "hydrostatic_bulk_modulus_GPa": 52.3}, "measured": ["Measured on BaCrO4 (Pnma): bulk modulus 53 GPa (high-pressure X-ray diffraction in methanol-ethanol).", "Measured on BaCrO4 (Pnma): bulk modulus 53 GPa."], "structure": {"cell": {"a": 7.006, "b": 7.715, "c": 9.024, "beta": 127.08}, "sites": [["Ba", "4e", 0.1723, 0.1623, 0.2752], ["Cr", "4e", 0.3039, 0.6704, 0.1935], ["O", "4e", 0.1102, 0.669, 0.6216], ["O", "4e", 0.2112, 0.5128, 0.2573], ["O", "4e", 0.3131, 0.6122, 0.0233], ["O", "4e", 0.4251, 0.2298, 0.1353]], "relaxed_in": "r²SCAN", "starting_structure": "a guess, made by putting other elements into another crystal's structure, and relaxing or resizing it with learned potentials"}, "ground_state": {"method": "r²SCAN", "program": "dft", "energy_above_hull_meV_per_atom": 0, "band_gap_eV": 3.22, "magnetic_order": "none"}, "notes_on_the_results": {"notes": ["With 2% less and more volume (steps of 0.02 in ln V), and the shape and atoms relaxed, the pressure changes by +1.10 and −0.99 GPa, which is a bulk modulus of 52.3 GPa. Each 1% of volume changes a by 0.25%, b by 0.34% and c by 0.20%, and the angles too.", "The r²SCAN gap changes by −4 meV when squeezed and by +4 meV when stretched, so dE/d ln V is 0.21 eV and dE/dP is −4.0 meV per GPa.", "The least direct gap changes by 0 meV when squeezed and by 0 meV when stretched, so its dE/d ln V is 0.00 eV and its dE/dP is −0.1 meV per GPa.", "A slope of under 1 eV in the volume is within the method's error, so even its sign is unsure."]}, "run_times": {"this_property": ["r²SCAN relaxation in a fixed cell, 7 runs (24 atoms, 96 k-points): from 21 s (4 steps) to 32 s (5 steps) on 16 vCPUs (AMD EPYC), summing to 3.2 min.", "r²SCAN single point with band energies, 3 runs (24 atoms): from 10 s (24 k-points, bands at 37 k-points) to 11 s (30 k-points, bands at 42 k-points) on 16 vCPUs (AMD EPYC), summing to 31 s.", "Together these used 60 vCPU-minutes."]}}